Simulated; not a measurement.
{"formula": "In3AlSb4", "space_group": "P-43m", "property": "surface energy and band edges", "of": {"face": "(1 1 1)", "terminations": ["Sb, with 3 Sb at 0.13 Å beneath it as cut", "In3Al, with 3 Sb at 0.90 Å beneath it as cut"]}, "method": {"name": "r²SCAN+rVV10 on a slab", "program": "dft"}, "notes": ["The cut breaks 4.2 In–Sb (2.82 Å) and 1.4 Al–Sb (2.69 Å) bonds per nm², for the two new faces together.", "The slab's two sides differ, so its energy and stress are their means, and any pair of numbers is in the order of the terminations.", "The slab is bare and stoichiometric. A learned potential (PET-OMat) chose its cut.", "The values leave out spin–orbit coupling.", "The remaining notes are on the crystal's structure and ground state.", "Without spin–orbit coupling, a narrow gap in r²SCAN+rVV10 of a compound of Sb, Te, Hg or Tl can be too wide as well as too narrow.", "With spin–orbit coupling a gap in r²SCAN+rVV10 is usually too narrow, so it needn't be nearer the real one than the gap without."], "caution": "Some of these results are doubtful; see the notes after them.", "structure": {"cell": {"a": 6.427}, "sites": [["In", "3c", 0, 0.5, 0.5], ["Al", "1a", 0, 0, 0], ["Sb", "4e", 0.2415, 0.2415, 0.2415]], "relaxed_in": "r²SCAN+rVV10", "starting_structure": "an ordered model of a disordered alloy, made by putting other elements into a structure from the Materials Project or the Crystallography Open Database and relaxing it with the learned potential PET-OMat", "slab": {"atoms": 40, "thickness_A": 18.6, "surface_cell": {"a": 9.09, "b": 9.09, "gamma": 60.0}}}, "values": {"mean_surface_energy_J_per_m2": null, "ionisation_energy_eV": null, "electron_affinity_eV": null}, "ground_state": {"method": "r²SCAN+rVV10", "program": "dft", "energy_above_hull_meV_per_atom": 6, "magnetic_order": "none"}, "notes_on_the_results": {"notes": ["As cut, the slab seems to have an electric field inside, from a polar cut or from charge that passes between its sides, and it wasn't relaxed. Another termination of this face needn't have one. Such a field tilts a slab's levels, and makes its energy depend on its thickness. So its figures are unreliable, and none is given as a value.", "The remaining notes are on the crystal's structure and ground state.", "Another structure of this formula, one built by analogy with a form of In₃GaSb₄, in space group I-42m, lies 5 meV per atom below the crystal."], "on_the_method": {"known_error": "None applies, since it gives no value."}}, "run_times": {"this_property": ["The learned potential PET-OMat, first guess at the structure, which DFT may not use (8 atoms): 9 s on 4 vCPUs (AMD EPYC).", "The learned potential PET-OMat, screening and relaxations of candidate slabs, 4 runs (at most 128 atoms): from 39 s (1 face) to 3.3 min (9 faces) on 16 vCPUs, summing to 6.4 min.", "r²SCAN+rVV10 single point, 20 runs: from 15 s (24 atoms, 25 k-points, cell with vacuum) to 7.8 min (96 atoms, 20 k-points, cell with vacuum) on 16 vCPUs (AMD EPYC), summing to 36 min.", "r²SCAN+rVV10 single point, 10 runs: from 11 s (8 atoms, 160 k-points) to 79 s (8 atoms, 828 k-points) on 4 vCPUs (AMD EPYC), summing to 4.4 min.", "r²SCAN+rVV10 relaxation in a fixed cell, 11 runs (cell with vacuum): from 13 s (16 atoms, 16 k-points, 4 steps) to 7.0 min (96 atoms, 9 k-points, 6 steps) on 16 vCPUs, summing to 24 min.", "r²SCAN+rVV10 single point with band energies, 5 runs (cell with vacuum): from 20 s (24 atoms, 25 k-points, bands at 11 k-points) to 10 min (96 atoms, 20 k-points, bands at 14 k-points) on 16 vCPUs (AMD EPYC), summing to 19 min.", "r²SCAN+rVV10 single point with band energies, 2 runs (8 atoms, bands at 1 k-point): 6 s (54 k-points) and 7 s (5×5×5 k-mesh) on 4 vCPUs (AMD EPYC).", "HSE06 single point with band energies (8 atoms, 54 k-points, bands at 2 k-points): 41 s on 16 vCPUs (AMD EPYC).", "HSE06 single point, 3 runs (cell with vacuum): from 3.2 min (16 atoms, 9 k-points) to 26 min (32 atoms, 6 k-points) on 16 vCPUs (AMD EPYC), summing to 37 min.", "HSE06 single point, 2 runs (64 atoms, 4 k-points, cell with vacuum): 38 min to 2.4 h each on 32 vCPUs.", "Together these used 129 vCPU-hours.", "These runs were for 6 cuts of its faces together."]}}